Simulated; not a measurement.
{"formula": "Sr5Ti5O13", "space_group": "P-1", "property": "infrared spectrum", "method": {"name": "PBEsol+U (U = 4 eV on Ti), from the harmonic vibrations at Γ and the Born charges", "program": "dft", "known_error": "In our tests of r²SCAN on 200 measured infrared and Raman lines of 41 crystals, half of the frequencies were within 1.6% and nine in ten within 7%, soft ones worst, but no intensity was compared with a measurement; none of those tests was on a magnet or was in PBEsol+U."}, "notes": ["By symmetry, the optical modes are 30Ag, seen in Raman spectra alone; and 36Au, seen in infrared spectra alone.", "Only a few kinds of bond are examined in naming a mode's motion, so it may also stretch others.", "The lines are at their harmonic, transverse frequencies. Stability away from Γ wasn't calculated. Intensities are areas, averaged over directions and for a mole of the formula as it's written. A relative one has the largest as 100, and is null where symmetry forbids the line. Only the main shares of the kinetic energy are given.", "The remaining notes are on the crystal's structure and ground state.", "r²SCAN+U can choose the wrong magnetic order, or give one to a crystal that really has none.", "A U can give moments to a compound with one d electron that really has none, as it does the metal SrVO₃, and VO₂, whose ions really pair."], "caution": "Some of these results are doubtful; see the notes after them.", "values": {"infrared_active_lines": 36, "strongest_line_cm-1": 541, "its_intensity_km_per_mol": 4902, "total_intensity_km_per_mol": 47733, "highest_polar_longitudinal_frequency_cm-1": 745, "lines": [{"frequency_cm-1": 75, "symmetry": "Au", "relative_intensity": 6, "raman_active": false, "kinetic_energy": "O 51%, Sr 43%"}, {"frequency_cm-1": 81, "symmetry": "Ag", "relative_intensity": null, "raman_active": true, "kinetic_energy": "Sr 57%, O 39%"}, {"frequency_cm-1": 82, "symmetry": "Au", "relative_intensity": 5, "raman_active": false, "kinetic_energy": "Sr 84%"}, {"frequency_cm-1": 87, "symmetry": "Ag", "relative_intensity": null, "raman_active": true, "kinetic_energy": "Sr 83%"}, {"frequency_cm-1": 90, "symmetry": "Au", "relative_intensity": 13, "raman_active": false, "kinetic_energy": "Sr 75%, O 21%"}, {"frequency_cm-1": 91, "symmetry": "Ag", "relative_intensity": null, "raman_active": true, "kinetic_energy": "Sr 68%, O 27%"}, {"frequency_cm-1": 96, "symmetry": "Au", "relative_intensity": 7, "raman_active": false, "kinetic_energy": "Sr 86%"}, {"frequency_cm-1": 104, "symmetry": "Au", "relative_intensity": 17, "raman_active": false, "kinetic_energy": "Sr 70%, O 23%"}, {"frequency_cm-1": 104, "symmetry": "Ag", "relative_intensity": null, "raman_active": true, "kinetic_energy": "Sr 88%"}, {"frequency_cm-1": 108, "symmetry": "Au", "relative_intensity": 8, "raman_active": false, "kinetic_energy": "Sr 82%"}, {"frequency_cm-1": 109, "symmetry": "Ag", "relative_intensity": null, "raman_active": true, "kinetic_energy": "Sr 87%"}, {"frequency_cm-1": 119, "symmetry": "Au", "relative_intensity": 16, "raman_active": false, "kinetic_energy": "Sr 72%, O 26%"}, {"frequency_cm-1": 132, "symmetry": "Au", "relative_intensity": 32, "raman_active": false, "kinetic_energy": "O 52%, Sr 40%"}, {"frequency_cm-1": 133, "symmetry": "Ag", "relative_intensity": null, "raman_active": true, "kinetic_energy": "Sr 78%"}, {"frequency_cm-1": 140, "symmetry": "Ag", "relative_intensity": null, "raman_active": true, "kinetic_energy": "Sr 70%, O 28%"}, {"frequency_cm-1": 142, "symmetry": "Au", "relative_intensity": 39, "raman_active": false, "kinetic_energy": "Sr 54%, O 36%"}, {"frequency_cm-1": 152, "symmetry": "Ag", "relative_intensity": null, "raman_active": true, "kinetic_energy": "O 82%"}, {"frequency_cm-1": 155, "symmetry": "Au", "relative_intensity": 13, "raman_active": false, "kinetic_energy": "O 82%"}, {"frequency_cm-1": 157, "symmetry": "Ag", "relative_intensity": null, "raman_active": true, "kinetic_energy": "O 77%, Sr 17%"}, {"frequency_cm-1": 167, "symmetry": "Au", "relative_intensity": 26, "raman_active": false, "kinetic_energy": "Sr 44%, O 42%"}, {"frequency_cm-1": 174, "symmetry": "Ag", "relative_intensity": null, "raman_active": true, "kinetic_energy": "O 90%"}, {"frequency_cm-1": 180, "symmetry": "Au", "relative_intensity": 5, "raman_active": false, "kinetic_energy": "O 58%, Ti 22%, Sr 21%"}, {"frequency_cm-1": 188, "symmetry": "Au", "relative_intensity": 15, "raman_active": false, "kinetic_energy": "O 72%, Ti 15%"}, {"frequency_cm-1": 190, "symmetry": "Ag", "relative_intensity": null, "raman_active": true, "kinetic_energy": "O 80%"}, {"frequency_cm-1": 202, "symmetry": "Ag", "relative_intensity": null, "raman_active": true, "kinetic_energy": "O 71%, Ti 21%"}, {"frequency_cm-1": 204, "symmetry": "Au", "relative_intensity": 30, "raman_active": false, "kinetic_energy": "O 72%, Ti 24%"}, {"frequency_cm-1": 221, "symmetry": "Au", "relative_intensity": 88, "raman_active": false, "kinetic_energy": "O 58%, Ti 36%"}, {"frequency_cm-1": 229, "symmetry": "Au", "relative_intensity": 17, "raman_active": false, "kinetic_energy": "O 76%, Ti 20%"}, {"frequency_cm-1": 240, "symmetry": "Au", "relative_intensity": 35, "raman_active": false, "kinetic_energy": "O 71%, Ti 22%"}, {"frequency_cm-1": 241, "symmetry": "Ag", "relative_intensity": null, "raman_active": true, "kinetic_energy": "O 50%, Ti 44%"}, {"frequency_cm-1": 248, "symmetry": "Ag", "relative_intensity": null, "raman_active": true, "kinetic_energy": "Ti 65%, O 32%"}, {"frequency_cm-1": 251, "symmetry": "Au", "relative_intensity": 57, "raman_active": false, "kinetic_energy": "O 58%, Ti 39%"}, {"frequency_cm-1": 267, "symmetry": "Au", "relative_intensity": 61, "raman_active": false, "kinetic_energy": "O 52%, Ti 44%"}, {"frequency_cm-1": 272, "symmetry": "Au", "relative_intensity": 9, "raman_active": false, "kinetic_energy": "Ti 87%"}, {"frequency_cm-1": 277, "symmetry": "Au", "relative_intensity": 7, "raman_active": false, "kinetic_energy": "Ti 58%, O 41%"}, {"frequency_cm-1": 280, "symmetry": "Au", "relative_intensity": 61, "raman_active": false, "kinetic_energy": "O 79%, Ti 18%"}, {"frequency_cm-1": 280, "symmetry": "Ag", "relative_intensity": null, "raman_active": true, "kinetic_energy": "Ti 65%, O 33%"}, {"frequency_cm-1": 281, "symmetry": "Ag", "relative_intensity": null, "raman_active": true, "kinetic_energy": "O 75%, Ti 24%"}, {"frequency_cm-1": 296, "symmetry": "Au", "relative_intensity": 39, "raman_active": false, "kinetic_energy": "O 61%, Ti 38%"}, {"frequency_cm-1": 305, "symmetry": "Au", "relative_intensity": 5, "raman_active": false, "kinetic_energy": "O 65%, Ti 34%"}, {"frequency_cm-1": 314, "symmetry": "Ag", "relative_intensity": null, "raman_active": true, "kinetic_energy": "O 68%, Ti 30%"}, {"frequency_cm-1": 341, "symmetry": "Ag", "relative_intensity": null, "raman_active": true, "kinetic_energy": "O 74%, Ti 24%"}, {"frequency_cm-1": 350, "symmetry": "Ag", "relative_intensity": null, "raman_active": true, "kinetic_energy": "O 66%, Ti 33%"}, {"frequency_cm-1": 351, "symmetry": "Au", "relative_intensity": 3, "raman_active": false, "kinetic_energy": "O 57%, Ti 38%"}, {"frequency_cm-1": 354, "symmetry": "Ag", "relative_intensity": null, "raman_active": true, "kinetic_energy": "Ti 54%, O 43%"}, {"frequency_cm-1": 364, "symmetry": "Au", "relative_intensity": 2, "raman_active": false, "kinetic_energy": "O 50%, Ti 48%"}, {"frequency_cm-1": 384, "symmetry": "Ag", "relative_intensity": null, "raman_active": true, "kinetic_energy": "O 61%, Ti 37%"}, {"frequency_cm-1": 393, "symmetry": "Au", "relative_intensity": 21, "raman_active": false, "kinetic_energy": "Ti 67%, O 29%"}, {"frequency_cm-1": 406, "symmetry": "Ag", "relative_intensity": null, "raman_active": true, "kinetic_energy": "O 62%, Ti 36%"}, {"frequency_cm-1": 414, "symmetry": "Au", "relative_intensity": 8, "raman_active": false, "kinetic_energy": "Ti 58%, O 39%"}, {"frequency_cm-1": 433, "symmetry": "Ag", "relative_intensity": null, "raman_active": true, "kinetic_energy": "O 62%, Ti 35%"}, {"frequency_cm-1": 440, "symmetry": "Ag", "relative_intensity": null, "raman_active": true, "kinetic_energy": "O 75%, Ti 23%"}, {"frequency_cm-1": 447, "symmetry": "Au", "relative_intensity": 15, "raman_active": false, "kinetic_energy": "O 60%, Ti 38%"}, {"frequency_cm-1": 501, "symmetry": "Au", "relative_intensity": 10, "raman_active": false, "kinetic_energy": "O 98%", "motion": "stretches Ti–O"}, {"frequency_cm-1": 501, "symmetry": "Ag", "relative_intensity": null, "raman_active": true, "kinetic_energy": "O 96%", "motion": "stretches Ti–O"}, {"frequency_cm-1": 509, "symmetry": "Au", "relative_intensity": 14, "raman_active": false, "kinetic_energy": "O 97%", "motion": "stretches Ti–O"}, {"frequency_cm-1": 518, "symmetry": "Au", "relative_intensity": 90, "raman_active": false, "kinetic_energy": "O 94%", "motion": "stretches Ti–O"}, {"frequency_cm-1": 519, "symmetry": "Ag", "relative_intensity": null, "raman_active": true, "kinetic_energy": "O 91%", "motion": "stretches Ti–O"}, {"frequency_cm-1": 526, "symmetry": "Ag", "relative_intensity": null, "raman_active": true, "kinetic_energy": "O 97%", "motion": "stretches Ti–O"}, {"frequency_cm-1": 534, "symmetry": "Au", "relative_intensity": 72, "raman_active": false, "kinetic_energy": "O 85%", "motion": "stretches Ti–O"}, {"frequency_cm-1": 541, "symmetry": "Au", "relative_intensity": 100, "raman_active": false, "kinetic_energy": "O 93%", "motion": "stretches Ti–O"}, {"frequency_cm-1": 602, "symmetry": "Ag", "relative_intensity": null, "raman_active": true, "kinetic_energy": "O 86%", "motion": "stretches Ti–O"}, {"frequency_cm-1": 655, "symmetry": "Au", "relative_intensity": 0, "raman_active": false, "kinetic_energy": "O 89%", "motion": "stretches Ti–O"}, {"frequency_cm-1": 656, "symmetry": "Au", "relative_intensity": 28, "raman_active": false, "kinetic_energy": "O 95%", "motion": "stretches Ti–O"}, {"frequency_cm-1": 750, "symmetry": "Ag", "relative_intensity": null, "raman_active": true, "kinetic_energy": "O 95%", "motion": "stretches Ti–O"}, {"frequency_cm-1": 758, "symmetry": "Ag", "relative_intensity": null, "raman_active": true, "kinetic_energy": "O 95%", "motion": "stretches Ti–O"}]}, "structure": {"cell": {"a": 5.581, "b": 6.809, "c": 8.735, "alpha": 76.15, "beta": 71.01, "gamma": 90.85}, "sites": [["Sr", "1a", 0, 0, 0], ["Sr", "2i", 0.2012, 0.8026, 0.6022], ["Sr", "2i", 0.4007, 0.5832, 0.1992], ["Ti", "1c", 0, 0.5, 0], ["Ti", "2i", 0.207, 0.2916, 0.6072], ["Ti", "2i", 0.3953, 0.0988, 0.1952], ["O", "1h", 0.5, 0.5, 0.5], ["O", "2i", 0.0959, 0.4356, 0.7808], ["O", "2i", 0.1243, 0.8724, 0.2913], ["O", "2i", 0.1952, 0.289, 0.0804], ["O", "2i", 0.2679, 0.2133, 0.4014], ["O", "2i", 0.3035, 0.7034, 0.9163], ["O", "2i", 0.38, 0.0973, 0.7026]], "relaxed_in": "r²SCAN+U (U = 1.4 eV on Ti)", "starting_structure": "a calculated one from the Materials Project"}, "ground_state": {"method": "r²SCAN+U", "program": "dft", "energy_above_hull_meV_per_atom": 62, "magnetic_order": "antiferromagnetic"}, "notes_on_the_results": {"notes": ["In r²SCAN+U the gap is under 0.3 eV, so the crystal was relaxed again in PBEsol+U, with a U of 4 eV on Ti. These results are for that crystal, and the structure that is given is the one from which it began. The new cell is 0.8% smaller, and its gap on the k-mesh is 0.63 eV.", "The second strongest line, at 518 cm⁻¹, is 90% as strong as the strongest, so a small error could make them change places.", "The Born charges, as means over directions and each element's atoms, are 2.50 for Sr, 5.92 for Ti and −3.24 for O. A line's dipole needn't follow from the mean Born charges, since their principal values run from 1.99 to 2.95 for Sr, from 3.39 to 8.57 for Ti and from −7.95 to −1.26 for O.", "The remaining notes are on the crystal's structure and ground state.", "The lowest calculated mixture of competing phases rests on the fitted energy of Ti, with which that metal's compounds are usually off by 0.1 eV for each of its atoms, and seldom by over 0.3. Alloys and other metal-rich compounds of Ti are left out in r²SCAN+U, and one of them might lower the mixture."]}, "run_times": {"this_property": ["PBEsol+U single point, 4 runs (46 atoms, spin-polarised): from 11 s (18 k-points) to 73 s (96 k-points) on 16 vCPUs (AMD EPYC), summing to 2.5 min.", "PBEsol+U search for the lowest filling of the orbitals (46 atoms, 8 k-points, spin-polarised, light settings): 1.9 min on 16 vCPUs (AMD EPYC).", "PBEsol+U relaxation (46 atoms, 36 k-points, spin-polarised, 9 steps): 95 s on 16 vCPUs (AMD EPYC).", "PBEsol+U single point with band energies, 3 runs (46 atoms, 72 k-points, spin-polarised): from 62 s (bands at 15 k-points) to 2.4 min (bands at 125 k-points) on 16 vCPUs (AMD EPYC), summing to 4.9 min.", "PBEsol+U DFPT Γ-point phonons, permittivity and Born charges with their ground state (46 atoms, 72 k-points, further k-points of its own for the field's response, spin-polarised): 39 min on 16 vCPUs (AMD EPYC).", "Together these used 13 vCPU-hours."]}}